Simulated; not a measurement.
{"formula": "Na3B20", "space_group": "Cmmm", "property": "orbital make-up of the electronic states", "method": {"name": "r²SCAN, with Löwdin's projections of the states", "program": "our DFT code", "known_error": "In our tests on 61 crystals, our DFT code and VASP agreed within 0.05 eV on a centre and 1 point on a share nine times in ten, but another choice of orbitals often changes a share by 10 to 60% of itself, and typically moves a centre by 0.1 eV, or by 0.3 for an early metal's d and 0.7 for a metal's p."}, "notes": ["Our DFT code projects the states on free atoms' orbitals, made orthogonal by Löwdin's method, and our own script averages over energy, so counts and shares are approximate.", "A shell's centre is the mean energy of the middle 80% of its filled states, over all its element's atoms, and its marks are the means around their 10% and 90% points. Its count includes its share of the bonds, so a formally empty shell has one too.", "Energies are from the Fermi level, and states are counted down to −17 eV. A shell may have gaps between its marks, so its centre is a mean and needn't be a level. Weight in a distant band can pull a mark far out, and the centre too.", "Densities of states are of both spins, and are converged to about 5%, except beside narrow peaks and in dips. Those at the Fermi level are averaged over about 0.1 eV, so beside a steep edge they take in its tail.", "The rest of the states lies in shells that aren't named, such as most elements' outer s, or in no orbital, as between the atoms. Most metals' empty p shells aren't projected on, so their neighbours' counts and shares take in part of that weight."], "values": {"filled_shells": {"B 2p": {"electrons_per_atom": 2.4, "centre_eV": -4.56, "lower_mark_eV": -11.1, "upper_mark_eV": -1.1}}, "states_at_the_fermi_level_per_eV_per_atom": 0.083, "mean_states_per_eV_per_atom_in_ranges_from_the_fermi_level": {"−1.5 to 0 eV": 0.24, "−0.3 to 0 eV": 0.098, "0 to 0.3 eV": 0.069, "0 to 1.5 eV": 0.031}, "shares_at_the_fermi_level_percent": {"B 2p": 97, "the rest": 3}, "states_at_the_fermi_level_per_eV_per_atom_of_its_element": {"B 2p": 0.093}}, "structure": {"cell": {"a": 5.677, "b": 18.62, "c": 4.128}, "sites": [["Na", "2a", 0, 0, 0], ["Na", "4i", 0, 0.3637, 0], ["B", "4j", 0, 0.2559, 0.5], ["B", "4l", 0, 0.5, 0.2011], ["B", "8n", 0, 0.1741, 0.208], ["B", "8q", 0.15, 0.1153, 0.5], ["B", "8q", 0.1557, 0.453, 0.5], ["B", "8q", 0.2289, 0.2024, 0.5]], "relaxed_in": "r²SCAN", "starting_structure": "a measured one from the Crystallography Open Database"}, "ground_state": {"method": "r²SCAN", "program": "our DFT code", "energy_above_hull_meV_per_atom": 0, "magnetic_order": "none"}, "notes_on_the_results": {"notes": ["Within 1.5 eV of the Fermi level the density of states, per eV and atom and averaged over about 0.1 eV, is highest (0.52) at the lower end of that range. Within 1.5 eV of the Fermi level it is lowest (0.010) at +1.25 eV."]}, "run_times": {"this_property": ["Our DFT code, r²SCAN single point with density of states (23 atoms, 441 k-points, 2,304-point k-mesh for the density of states): 28 s on 16 vCPUs (AMD EPYC)."]}}